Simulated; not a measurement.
{"formula": "PdSnSe2", "space_group": "Pmn2_1", "property": "electric field gradients and quadrupole couplings", "method": {"name": "r²SCAN", "program": "dft", "known_error": "In our tests on 74 crystals, 83 quadrupole couplings of various elements lay typically 10% from the measured ones, and within 25% four times in five, though small ones can be far off."}, "notes": ["The gradients are for atoms at rest. Vzz is the tensor's principal value of largest size. A site's number counts its element's sites in the structure's order.", "Spin–orbit coupling is left out, which can move the gradients at and beside Sn. In our tests it moved some heavy elements' by next to nothing, and Bi's in Bi₂Se₃ by over half."], "caution": "Some of these results are doubtful; see the notes after them.", "values": {"sites": {"Pd": {"Vzz_1e21_V_per_m2": null}, "Sn": {"Vzz_1e21_V_per_m2": 7.44, "asymmetry": 0.18}, "Se1": {"Vzz_1e21_V_per_m2": -6.2, "asymmetry": 0.83, "Vzz_axis": "along a"}, "Se2": {"Vzz_1e21_V_per_m2": 10.2, "asymmetry": 0.83, "Vzz_axis": "at 13° to its shortest bond (to Pd)"}}}, "structure": {"cell": {"a": 4.009, "b": 8.708, "c": 5.053}, "sites": [["Pd", "2a", 0, 0.1766, 0], ["Sn", "2a", 0, 0.709, 0.1707], ["Se", "2a", 0, 0.3969, 0.3156], ["Se", "2a", 0, 0.9325, 0.7632]], "relaxed_in": "r²SCAN", "starting_structure": "a calculated one from the Alexandria database"}, "ground_state": {"method": "r²SCAN", "program": "dft", "energy_above_hull_meV_per_atom": 39, "magnetic_order": "none"}, "notes_on_the_results": {"notes": ["In 10²¹ V/m², Vzz comes out as +1.18 (asymmetry 0.13) at Pd. That isn't given as a value, since it's what is left of large parts that cancel, on which our codes have disagreed.", "By Löwdin's projections, Se1's p orbital along the axis of Vzz holds 1.52 electrons, and the two across it 1.45 each on average; Se2's p orbital along the axis of Vzz holds 1.39 electrons, and the two across it 1.50 each on average. These counts move charge from anions to cations, so they compare only between sites with like neighbours, and to about 0.03 electron. In our tests an imbalance of under 0.2 electron followed the gradient poorly.", "At Sn, a coarser mesh of k-points may change the gradient by up to a quarter, or by 0.04 × 10²¹ V/m² where it is small.", "Where the asymmetry is near 1, Vzz's sign and axis say little."]}, "run_times": {"this_property": ["r²SCAN single point with electric field gradients, 2 runs (8 atoms): 19 s (1,080 k-points) and 35 s (2,240 k-points) on 16 vCPUs (AMD EPYC).", "r²SCAN single point (8 atoms, 504 k-points): 48 s on 4 vCPUs (AMD EPYC).", "Together these used 18 vCPU-minutes."]}}